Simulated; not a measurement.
{"formula": "AgBi2NpO8", "space_group": "P-1", "property": "Bader charges", "method": {"name": "r²SCAN, with Bader's analysis of the density", "program": "our DFT code", "known_error": "In our tests on over 100 crystals, our DFT code's and VASP's mean charges of an element differed by 0.01 e in the median, and by about 0.3 e at most, in perchlorates, where our DFT code's match a calculation with all the electrons."}, "notes": ["Sites are numbered by element in the order of the structure's list, and are given only where an element's atoms differ by 0.05 e or more.", "A Bader charge is not an oxidation state: in a salt it's usually smaller, and in an alloy it also counts how the atoms share the space.", "Our own script averages the atoms' charges, and gives any maximum of the density on a bond between two like atoms of a non-metal or metalloid to those atoms.", "The values leave out spin–orbit coupling.", "The remaining notes are on the crystal's structure and ground state.", "Where empty 5f levels set the gap, that in r²SCAN can be far narrower than a hybrid functional's, and we haven't tested it against measurement."], "values": {"mean_charges_e": {"Ag": 1.22, "Bi": 2.04, "Np": 2.92, "O": -1.03}, "charges_of_unlike_sites_e": {"O1": -0.95, "O2": -1.07, "O3": -1.09, "O4": -0.99}, "mean_basin_volumes_Å3": {"Ag": 16.8, "Bi": 18.3, "Np": 13.6, "O": 14.0}}, "structure": {"cell": {"a": 4.768, "b": 5.085, "c": 7.414, "alpha": 86.71, "beta": 90.61, "gamma": 85.21}, "sites": [["Ag", "1a", 0, 0, 0], ["Bi", "2i", 0.427, 0.4758, 0.7664], ["Np", "1b", 0, 0, 0.5], ["O", "2i", 0.1069, 0.284, 0.3528], ["O", "2i", 0.1868, 0.1321, 0.775], ["O", "2i", 0.2834, 0.6821, 0.0199], ["O", "2i", 0.3378, 0.7888, 0.4475]], "relaxed_in": "r²SCAN", "starting_structure": "a calculated one from the Alexandria database"}, "ground_state": {"method": "r²SCAN", "program": "our DFT code", "energy_above_hull_meV_per_atom": 85, "magnetic_order": "none"}, "run_times": {"this_property": ["Our DFT code, r²SCAN single point with Bader charges (12 atoms, 216 k-points): 14 s on 16 vCPUs (Intel Xeon)."]}}